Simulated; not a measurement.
{"formula": "NaCaFe2Si4O12", "space_group": "P1", "property": "orbital make-up of the electronic states", "method": {"name": "r²SCAN+U (U = 2.5 eV on Fe), with Löwdin's projections of the states", "program": "our DFT code", "known_error": "In our tests on eleven compounds of Cr to Ni, VASP's U, which acts on other orbitals than our DFT code's, gave the d states 1 to 9 points more of the valence edge, in one made the lowest empty state another band's, and moved the d states' centre up by up to 0.4 eV and the anion's p down by up to 0.6 in the five where those were compared, while another choice of orbitals often changes a share by 10 to 60% of itself."}, "notes": ["Our DFT code projects the states on free atoms' orbitals, made orthogonal by Löwdin's method, and our own script averages over energy, so counts and shares are approximate.", "A shell's centre is the mean energy of the middle 80% of its filled states, over all its element's atoms, and its marks are the means around their 10% and 90% points. Its count includes its share of the bonds, so a formally empty shell has one too.", "What a shell has below the lowest energy that is counted, as in the 2s bands of N, O and F, is left out, so its count can be short.", "Energies are from the valence-band top, and states are counted down to −12 eV. A shell may have gaps between its marks, so its centre is a mean and needn't be a level. Weight in a distant band can pull a mark far out, and the centre too.", "The U lowers the filled states of the shell that it acts on and raises the empty ones, so these figures depend on its size.", "The shares of the highest filled and the lowest empty state are means over any states that are degenerate with them. Those within 0.3 eV can differ, since a flatter band nearby can outweigh that state.", "The rest of the states lies in shells that aren't named, such as most elements' outer s, or in no orbital, as between the atoms. Most metals' empty p shells aren't projected on, so their neighbours' counts and shares take in part of that weight.", "The empty d shell of Ca is projected on for the shares, and not for the counts.", "The d shell of Ca is wide enough to take in part of the neighbours' states, so its weight in the filled states can be too high.", "The remaining notes are on the crystal's structure and ground state.", "In our tests on oxides, the gap in r²SCAN with a U missed measured ones by 0.5 eV on average, and was about as often too wide as too narrow.", "r²SCAN+U can choose the wrong magnetic order, or give one to a crystal that really has none.", "With a U, an order of the d orbitals can distort a crystal far more than it really does."], "caution": "The crystal's structure or ground state is in some doubt; see the notes after the results.", "structure": {"cell": {"a": 5.29, "b": 6.563, "c": 6.64, "alpha": 84.57, "beta": 77.97, "gamma": 77.97}, "sites": [["Na", "1a", 0, 0, 0], ["Ca", "1a", 0.5083, 0.6037, 0.4039], ["Fe", "1a", 0.0055, 0.3942, 0.6105], ["Fe", "1a", 0.4985, 0.201, 0.8029], ["Si", "1a", 0.0196, 0.4977, 0.082], ["Si", "1a", 0.4925, 0.1039, 0.319], ["Si", "1a", 0.5122, 0.6819, 0.9019], ["Si", "1a", 0.9841, 0.9232, 0.5038], ["O", "1a", 0.0701, 0.6896, 0.5907], ["O", "1a", 0.1215, 0.3299, 0.906], ["O", "1a", 0.248, 0.6396, 0.0738], ["O", "1a", 0.2589, 0.9656, 0.3432], ["O", "1a", 0.413, 0.2689, 0.4981], ["O", "1a", 0.4399, 0.9153, 0.8074], ["O", "1a", 0.5651, 0.1924, 0.0861], ["O", "1a", 0.5905, 0.5021, 0.7374], ["O", "1a", 0.7474, 0.6625, 0.0357], ["O", "1a", 0.7561, 0.93, 0.3641], ["O", "1a", 0.8844, 0.1027, 0.6693], ["O", "1a", 0.9299, 0.4105, 0.3112]], "relaxed_in": "r²SCAN+U (U = 2.5 eV on Fe)", "starting_structure": "a calculated one from the Materials Project"}, "values": {"filled_shells": {"Fe 3d": {"electrons_per_atom": 5.9, "centre_eV": -5.42, "lower_mark_eV": -8.7, "upper_mark_eV": -1.1}, "Si 3p": {"electrons_per_atom": 0.9, "centre_eV": -6.78, "lower_mark_eV": -9.2, "upper_mark_eV": -3.9}, "O 2p": {"electrons_per_atom": 5.2, "centre_eV": -4.98, "lower_mark_eV": -8.3, "upper_mark_eV": -2.8}}, "shares_within_0.3_eV_of_the_valence_band_top_percent": {"Fe 3d": 90, "O 2p": 8, "the rest": 1}, "shares_within_0.3_eV_of_the_conduction_band_bottom_percent": {"Fe 3d": 91, "O 2p": 7, "Si 3p": 1, "the rest": 1}, "shares_of_the_highest_filled_state_percent": {"Fe 3d": 90, "O 2p": 9, "the rest": 1}, "shares_of_the_lowest_empty_state_percent": {"Fe 3d": 92, "O 2p": 6, "Si 3p": 1, "the rest": 1}}, "ground_state": {"method": "r²SCAN+U", "program": "our DFT code", "energy_above_hull_meV_per_atom": 1, "magnetic_order": "antiferromagnetic"}, "notes_on_the_results": {"notes": ["The remaining notes are on the crystal's structure and ground state.", "The crystal's relaxation began in space group C2 with 20 atoms in the primitive cell, and didn't keep that symmetry.", "The pattern of the opposed spins is in doubt, since the order that was lowest in rougher runs seems to lack a change of structure by which the ground state gained.", "The electrons with a U may settle in several states, and this is the lowest that a search found in this cell."]}, "run_times": {"this_property": ["Our DFT code, r²SCAN+U single point with density of states, 2 runs (40 atoms, 80 k-points, 504-point k-mesh for the density of states, spin-polarised): 8.9 to 9.1 min each on 16 vCPUs (Intel Xeon).", "Of these, the runs added for the analysis of the shells (methods run: r²SCAN+U) used 2.4 vCPU-hours.", "Of these, the runs added for the analysis of the band edges (methods run: r²SCAN+U) used 2.4 vCPU-hours.", "A calculation may also rest on runs that weren't added for it."]}}